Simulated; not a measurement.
{"formula": "NiP2", "space_group": "C2/c", "property": "large polarons", "method": {"name": "r²SCAN, by Fröhlich's model and Feynman's solution of it, from the band masses, the Born charges and the vibrations at Γ", "program": "dft", "known_error": "In our tests on six simple semiconductors and halides, the electrons' coupling lay within 20% of the value that follows from measurements in five (listed by Devreese, arXiv:cond-mat/0004497) and was half of it in CuCl (whose measured phonon we took from memory), and holes, edges of d or f bands and compounds of Pb, Bi or Po weren't tested."}, "notes": ["Masses are in electron masses, at the polar phonons' energy from each band edge, and α is the Fröhlich coupling. The model leaves out short-range forces, which can trap a carrier whatever its α.", "Here k is in the reciprocal vectors of the cell that is given.", "The remaining notes are on the crystal's structure and ground state.", "A real form can lie above another if it is made at high pressure or temperature. DFT can also misrank two forms, as r²SCAN puts rutile above anatase, and hcp Co above bcc."], "caution": "Some of these results are doubtful; see the notes after them.", "structure": {"cell": {"a": 6.472, "b": 5.574, "c": 5.596, "beta": 119.16}, "sites": [["Ni", "4c", 0.25, 0.25, 0], ["P", "8f", 0.1953, 0.115, 0.3332]], "relaxed_in": "r²SCAN", "starting_structure": "a measured one from the Crystallography Open Database"}, "values": {"electron_frohlich_coupling": 0.052, "electron_polaron_binding_meV": 1.9, "electron_polaron_mass_m_e": 0.18, "hole_frohlich_coupling": 0.107, "hole_polaron_binding_meV": 3.9, "hole_polaron_mass_m_e": 0.51, "mean_longitudinal_polar_phonon_meV": 36}, "ground_state": {"method": "r²SCAN", "program": "dft", "energy_above_hull_meV_per_atom": 20, "magnetic_order": "none"}, "notes_on_the_results": {"notes": ["ε∞ is 21.83 and ε₀ is 24.0, and 1/ε∞ − 1/ε₀, as a mean over directions, is 0.00467. The longitudinal polar modes that screen most lie between 15 and 52 meV. One mean stands for them only roughly.", "Electrons, at a point near k = (0.5, 0, −0.62): the conductivity mass is 0.18, and α uses ⟨√m⟩² = 0.24. Summed over the polar modes, α is 0.05, and with a mean phonon of 36 meV the length √(ħ/2mω) is 21.1 Å. The polaron is bound by 1.9 meV, and its mass is 0.18. By direction and band, the masses run from about 0.079 to 0.64 or more, so one mass stands for them only roughly.", "Holes, at a point near k = (0.45, 0.22, −0.44): the conductivity mass is 0.50, and α uses ⟨√m⟩² = 0.89. Summed over the polar modes, α is 0.11, and with a mean phonon of 37 meV the length √(ħ/2mω) is 10.8 Å. The polaron is bound by 3.9 meV, and its mass is 0.51. With the band's anisotropy, the coupling is taken to add to the polaron's mass as α = 0.15 would in a round band. By direction and band, the masses run from about 0.17 to 4.7 or more, so one mass stands for them only roughly.", "With so narrow a calculated gap, ε∞ and a light band's mass can be far off, and the polarons' values with them.", "The remaining notes are on the crystal's structure and ground state.", "The crystal lies 20 meV per atom above another structure of this formula, one built by analogy with a form of CoP₂, in space group Pnnm.", "In r²SCAN, a gap as narrow as this crystal's is often half the real one, or less."]}, "run_times": {"this_property": ["r²SCAN DFPT Γ-point phonons, permittivity and Born charges with their ground state (6 atoms, 441 k-points, further k-points of its own for the field's response): 53 s on 16 vCPUs (AMD EPYC).", "r²SCAN single point with band energies, 5 runs (6 atoms, 240 k-points): from 5 s (bands at 1 k-point) to 10 s (bands at 197 k-points) on 4 vCPUs, summing to 32 s.", "r²SCAN single point with band energies (6 atoms, 240 k-points, bands at 393 k-points): 7 s on 16 vCPUs (AMD EPYC).", "Together these used 18 vCPU-minutes."]}}